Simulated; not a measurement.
{"formula": "Co2Ge", "space_group": "Pnma", "property": "dilute substitutional solute", "of": {"solute": "Sb"}, "method": {"name": "r²SCAN supercell, relaxed in a fixed cell and corrected for its strain", "program": "dft", "known_error": "In pure non-magnetic metals, plain r²SCAN missed 22 measured heats of solution by 0.13 eV on average and up to 0.5, 32 changes of volume by 0.6 Å³ and up to 3.8, with transition metals' the worst, and 18 bindings with a vacancy by 0.07 eV and up to 0.2, and all three heats at saturation were 0.3 to 0.7 eV too high; no compound was checked; no magnet was checked in this functional."}, "notes": ["One atom of Sb took the place of one of Ge or Co in a ferromagnetic supercell of 72 atoms that repeats every 9.5 Å, and the atoms were relaxed in the fixed cell. Each of three unlike sites was calculated.", "An element's sites are numbered in the order in which the structure lists them.", "The remaining notes are on the crystal's structure and ground state.", "r²SCAN puts the magnetic metals Cr, Fe and Co too low in energy beside many of their compounds, so one that has been made can seem unstable, most of all where that element is among its competing phases.", "r²SCAN can give a metal moments that are too large, or that the real one lacks, and can choose the wrong order."], "structure": {"cell": {"a": 4.988, "b": 3.819, "c": 7.144}, "sites": [["Co", "4c", 0.0365, 0.25, 0.2236], ["Co", "4c", 0.1743, 0.25, 0.5624], ["Ge", "4c", 0.2033, 0.25, 0.8954]], "relaxed_in": "r²SCAN", "starting_structure": "a calculated one from the Materials Project"}, "values": {"replaces": "Ge", "heat_of_solution_from_its_element_eV": 0.72, "chemical_potential_of_the_replaced_atom_for_that_heat_from_its_element_eV": -0.21, "heat_of_solution_at_saturation_eV": 0.9, "change_of_volume_Å3_per_solute_atom": 6.6}, "ground_state": {"method": "r²SCAN", "program": "dft", "energy_above_hull_meV_per_atom": 81, "magnetic_order": "ferromagnetic"}, "notes_on_the_results": {"notes": ["Its heat of solution on Ge is 0.72 eV, counted from rhombohedral Sb (space group R-3m). By these energies the host lies above a mixture of other phases, and so can't grow in equilibrium. The conditions that those would set stand in for its growth, with a chemical potential, counted from the element at 0 K, of −0.21 eV for Ge. The heat would be 2.47 eV on Co1 and 2.89 eV on Co2. At saturation the heat on Ge is 0.90 eV, with chemical potentials, counted from the elements at 0 K, of −0.19 eV for Sb and −0.21 eV for Ge, in equilibrium with elemental Co, solid CoGe (structure by analogy) and solid CoSb₃ from the Materials Project. That heat depends on how stable solid CoGe really is, for which only a predicted structure was used. The higher the heat at saturation, the less dissolves. The host lies 81 meV per atom above its competing phases of other formulas, and is taken as level with them for the chemical potentials, which is a convention: setting them by the host and some of those phases could move a heat by many times that much.", "With the Sb on Ge, relaxing moves the nearest atoms: 10 Co by 0.07 Å outwards on average. The Sb ends 0.02 Å off the site, and as nearest neighbours has 10 Co at 2.42 to 2.66 Å. By the cell's stress and the host's bulk modulus, each atom of Sb would swell the crystal by 6.6 Å³, or 58% of a mean atom's volume. For the fixed cell's strain, 0.02 eV has been taken off its energy there. The Sb has next to no moment. It changes the crystal's net moment by −0.63 μB.", "On Co1 the Sb would change the volume by +12.5 Å³, and has 8 Co at 2.50 to 2.77 Å and 5 Ge at 2.70 to 2.82 Å. On Co2 it would change the volume by +15.2 Å³, and has 8 Co at 2.56 to 2.77 Å and 5 Ge at 2.61 to 2.89 Å.", "No site between the atoms was calculated. Each cell was relaxed again after the Sb had been pushed 0.3 Å off its place, so that no symmetry could hold it. That gained no more than 0.02 eV. A lower form may still have been missed. Zero-point motion and the entropy of vibrations are left out."]}, "run_times": {"this_property": ["Choice of a supercell: 2 s on 16 vCPUs (AMD EPYC).", "r²SCAN single point (12 atoms, 1,080 k-points, spin-polarised): 2.2 min on 16 vCPUs (AMD EPYC).", "r²SCAN single point, 5 runs (spin-polarised): from 1.7 min (12 atoms, 1,080 k-points) to 18 min (72 atoms, 180 k-points) on 16 vCPUs (AMD EPYC), summing to 56 min.", "r²SCAN relaxation in a fixed cell, 9 runs (72 atoms, 24 k-points, spin-polarised): from 3.9 min (4 steps) to 7.1 min (5 steps) on 16 vCPUs (AMD EPYC), summing to 45 min.", "Together these used 27 vCPU-hours.", "Its runs, timed or not, include those on the perfect crystal, but not any shared ones behind its elements' energies and its competing phases."]}}